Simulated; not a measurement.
{"formula": "RhPS", "space_group": "P2_13", "property": "lattice thermal conductivity", "of": {"temperature_K": 600}, "method": {"name": "the phonons' Boltzmann equation with three-phonon, four-phonon and isotope scattering, and wave-like tunnelling between branches, on forces from r²SCAN", "program": "The DFT code, phono3py 4.13 and FourPhonon 1.3, with our own scripts for the force constants", "known_error": "In our test of r²SCAN near 300 K on 44 crystals that are bonded in three dimensions, it lay typically 13% above single crystals' measured values and 50% above polycrystals', and one in ten was off by a factor of 2."}, "notes": ["The conductivity is a mean over directions, for the perfect lattice as it is at 0 K, whether or not that survives to this temperature.", "The force constants were fitted to the forces in 90 randomly displaced supercells, with Born charges found by perturbation theory with r²SCAN.", "The strongest bonds set the cubic forces' share, which says little of a loosely held atom.", "The carriers' medians are weighted by the heat that each mode carries, and that of the free path needn't be the product of the other two. These medians follow whichever modes still carry the heat, so more scattering can raise them.", "Branches are counted from the lowest at each wavevector.", "The phonons' mesh has 729 wavevectors, and a listed mode's share of the heat is that of all its equivalent wavevectors together. The modes nearest Γ also stand for the longer waves that the mesh misses, so their shares, and those of the lowest frequencies, depend on the mesh.", "Tunnelling between branches is in the conductivity, and is left out of the shares of the heat and of the medians.", "The grains' walls are taken to scatter every phonon.", "The crystal is taken as perfectly ordered, and any mixing of its elements on one kind of site, as in a solid solution, would usually lower the conductivity, and greatly if their masses differ widely.", "Wavevectors q are in the reciprocal axes of the conventional cell.", "The remaining notes are on the crystal's structure and ground state.", "The gap in r²SCAN is typically 20 to 30% too narrow, by our tests."], "structure": {"cell": {"a": 5.664}, "sites": [["Rh", "4a", 0.0065, 0.0065, 0.0065], ["P", "4a", 0.6097, 0.6097, 0.6097], ["S", "4a", 0.39, 0.39, 0.39]], "relaxed_in": "r²SCAN", "starting_structure": "a calculated one from the Materials Project"}, "values": {"conductivity_W_per_m_K": 19, "isotopically_pure_conductivity_W_per_m_K": 20, "conductivity_in_100_nm_grains_W_per_m_K": 11, "frequency_below_which_heat_is_carried_in_100_nm_grains_cm-1": {"50%": 115, "90%": 273}, "percent_of_heat_by_the_lowest_three_branches_in_100_nm_grains": 72, "lattice_thermal_diffusivity_mm2_per_s": 7.5, "isochoric_heat_capacity_MJ_per_m3_K": 2.6, "heat_carriers": {"median_free_path_nm": 87, "median_speed_km_per_s": 3.9, "median_lifetime_ps": 17, "percent_of_heat_capacity_that_carries_half_the_heat": 1.6}, "frequency_below_which_heat_is_carried_cm-1": {"50%": 100, "90%": 199}, "percent_of_heat_by_frequency_cm-1": {"0 to 50": 9, "50 to 100": 41, "100 to 150": 33, "150 to 200": 7, "200 to 250": 2, "250 to 300": 6, "over 300": 2}, "percent_of_heat_by_branch": {"1": 35, "2": 24, "3": 23, "4": 4, "5": 2, "6": 0, "7 to 36": 12}, "modes_that_carry_the_most_heat": [{"branch": 3, "at": "q = (1/9, 1/9, 0)", "equivalent_wavevectors": 12, "frequency_cm-1": 66, "speed_km_per_s": 6.9, "lifetime_ps": 39, "percent_of_heat": 5.5}, {"branch": 1, "at": "q = (1/9, 1/9, 0)", "equivalent_wavevectors": 12, "frequency_cm-1": 36, "speed_km_per_s": 3.9, "lifetime_ps": 68, "percent_of_heat": 3.3}, {"branch": 3, "at": "q = (2/9, 1/9, 1/9)", "equivalent_wavevectors": 24, "frequency_cm-1": 111, "speed_km_per_s": 6.1, "lifetime_ps": 15, "percent_of_heat": 2.6}, {"branch": 3, "at": "q = (1/9, 0, 0)", "equivalent_wavevectors": 6, "frequency_cm-1": 52, "speed_km_per_s": 7.7, "lifetime_ps": 25, "percent_of_heat": 2.5}, {"branch": 1, "at": "q = (1/9, 0, 0)", "equivalent_wavevectors": 6, "frequency_cm-1": 25, "speed_km_per_s": 3.9, "lifetime_ps": 90, "percent_of_heat": 2.4}, {"branch": 2, "at": "q = (1/9, 0, 0)", "equivalent_wavevectors": 6, "frequency_cm-1": 25, "speed_km_per_s": 3.9, "lifetime_ps": 87, "percent_of_heat": 2.4}, {"branch": 3, "at": "q = (1/9, 1/9, 1/9)", "equivalent_wavevectors": 8, "frequency_cm-1": 78, "speed_km_per_s": 6.5, "lifetime_ps": 31, "percent_of_heat": 2.4}, {"branch": 1, "at": "q = (2/9, 1/9, 1/9)", "equivalent_wavevectors": 24, "frequency_cm-1": 69, "speed_km_per_s": 4.3, "lifetime_ps": 27, "percent_of_heat": 2.2}], "heat_capacity_weighted_anharmonic_linewidth_percent_of_frequency": 0.62, "cubic_forces_at_classical_thermal_displacements_percent_of_harmonic": 14, "four_phonon_percent_of_heat_carrying_phonons_scattering": 4, "tunnelling_percent_of_conductivity": 1}, "ground_state": {"method": "r²SCAN", "program": "dft", "energy_above_hull_meV_per_atom": 17, "magnetic_order": "none"}, "notes_on_the_results": {"notes": ["The conductivity would be 5% higher without four-phonon scattering, and unchanged in the relaxation-time approximation.", "Our own correction for the longest sound waves, which phono3py's mesh samples poorly, gives 9% of the conductivity.", "By the fitted force constants, the lowest optical mode at Γ is 168 cm⁻¹, with 80% of its kinetic energy on Rh and 10% on P; and the lowest mode of the waves that double the cell, at X, is 111 cm⁻¹, moving the atoms mostly across the wavevector, with 66% of its kinetic energy on Rh, 17% on P and 17% on S. A mode can be low because its atoms are heavy, so these shares needn't show which atom is held most loosely.", "A separate calculation of its harmonic spectrum, by frozen waves, found no imaginary mode at its own wavevectors.", "The remaining notes are on the crystal's structure and ground state.", "The crystal lies 17 meV per atom above another structure of this formula, one from Alexandria in space group Pca2_1."]}, "run_times": {"this_property": ["Drawing of randomly displaced supercells: 1 s on 4 vCPUs (AMD EPYC).", "r²SCAN single point, 68 runs: from 7 s (48 atoms, 2×2×2 k-mesh) to 24 s (60 atoms, 16 k-points) on 16 vCPUs (AMD EPYC), summing to 13 min.", "r²SCAN single point, 26 runs: from 14 s (36 atoms, 2×2×2 k-mesh) to 21 s (60 atoms, 4 k-points) on 4 vCPUs (AMD EPYC), summing to 7.7 min.", "r²SCAN DFPT permittivity and Born charges with their ground state (12 atoms, 5×5×5 k-mesh, further k-points of its own for the field's response): 13 s on 16 vCPUs (AMD EPYC).", "phono3py and FourPhonon, phonon Boltzmann transport with three-phonon scattering and randomly sampled four-phonon processes, after a fit of force constants to given forces (12 atoms, 729 three-phonon q-points): 92 s on 16 vCPUs (AMD EPYC).", "Together these used 4.4 vCPU-hours."]}}